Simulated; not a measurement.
{"formula": "Y3Sc3CuTe2", "space_group": "P-62m", "property": "optical response and colour of a metal", "method": {"name": "r²SCAN", "program": "dft", "known_error": "In our tests on 21 metals, its reflectance near 633 nm missed the measured one by 4 percentage points in the median, but by 19 to 28 in copper, TiN and AuAl₂, and in an earlier test by 38 in VN."}, "notes": ["The spectrum is that of independent particles, without local fields or spin–orbit coupling. The free electrons' damping isn't calculated, but taken as 0.1 eV. The transitions between bands are smeared by 0.1 eV, and their lifetimes, which would smooth peaks and dips, are left out.", "A reflectance is a flat surface's at normal incidence, and the colour is that of its mirror reflection in daylight. They and ε are means over polarisations. The film is free-standing and has that mean ε, and the sunlight is AM1.5G. The sphere is far smaller than the wavelength, and a value for a range is a mean over photon energy. The dip is the lowest clear local minimum from 390 to 750 nm, and its place is only rough.", "The lowest plasmon is taken as the first energy at which ε₁ rises through zero with an ε₂ under 2, or under 5 if that zero is sharp. The strongest peak of energy loss can lie far higher. Over 8 eV ε₁ often grazes zero, so the plasmon can be many eV wide, and another zero could have counted. Its energy hasn't been tested against measurement."], "structure": {"cell": {"a": 7.981, "c": 4.008}, "sites": [["Y", "3f", 0.3927, 0, 0], ["Sc", "3g", 0.7669, 0, 0.5], ["Cu", "1a", 0, 0, 0], ["Te", "2d", "1/3", "2/3", 0.5]], "relaxed_in": "r²SCAN", "starting_structure": "a calculated one from the Open Quantum Materials Database"}, "values": {"unscreened_plasma_energy_of_free_electrons_eV": 2.21, "least_unscreened_plasma_energy_over_polarisations_eV": 1.39, "polarisation_of_plasmon_and_onset": "along c", "lowest_plasmon_eV": 14.0, "interband_onset_eV": null, "reflectance_percent": {"450 nm": 39, "550 nm": 47, "633 nm": 47, "650 nm": 48}, "permittivity_at_633_nm": {"ε1": 1.2, "ε2": 14}, "dip_in_reflectance": {"wavelength_nm": 490, "reflectance_percent": 34}, "interband_ε2": {"0.5 eV": 44, "0.75 eV": 30, "1 eV": 18, "1.25 eV": 21, "1.5 eV": 17, "2 eV": 13, "3 eV": 9.9, "5 eV": 6.1}, "colour_CIELAB": {"L*": 73, "a*": 2, "b*": 8, "C*": 8}, "sunlight_absorbed_by_an_opaque_piece_percent": 52, "daylight_through_a_10_nm_film_percent": 36, "width_of_hyperbolic_range_eV": 0.0, "absorption_of_a_small_sphere_in_water_um2_per_um3": {"400 to 700 nm": 19, "700 to 1350 nm": 6.8}, "mean_interband_ε2_from_800_to_2500_nm": 25}, "ground_state": {"method": "r²SCAN", "program": "dft", "energy_above_hull_meV_per_atom": 12, "magnetic_order": "none"}, "notes_on_the_results": {"notes": ["The free electrons' plasma energy is 2.21 eV (1.4 across c and 3.3 along c). The plasmon is given for light polarised along c, where the crystal conducts best. That polarisation's ε₁ first rises through zero at 0.95 eV, but with an ε₂ of 18 that is too damped to count as a plasmon. The lowest zero that is sharp, or has little loss, is the plasmon at 14.00 eV.", "Up to 8 eV, the mean ε₂ of the transitions between bands has local peaks of 9.9 at 4.2 eV and 10 at 5.3 eV. For light polarised along c, the ε₂ of the transitions between bands is already over 1 at 0.3 eV, the lowest energy that is looked at, so no onset is given. A clear window, in which it stays under 1 just above the plasmon, is looked for only where the plasmon lies under 5 eV.", "At 633 nm, by axis, ε is 2.7 + 14i across c and −1.8 + 13i along c. Depending on the polarisation, it reflects 45% across c and 49% along c, a contrast of 4 points.", "Between 0.5 and 5 eV, a small sphere of it in water absorbs with its most prominent peak at 4.84 eV, where its cross-section for each volume is 61 μm² per μm³ and ε is −0.67 + 6.4i for the polarisation that absorbs most. The sphere's plasmon needs ε₁ near −3.5 and a small ε₂.", "From 0.3 eV, the lowest energy that is looked at, to 0.79 eV, ε₁ is negative for one polarisation and positive for another, and that is the widest of several such stretches. But to count as hyperbolic it has to be larger in size than ε₂ in both, and no such range is 0.05 eV wide. Within that stretch it comes nearest at 0.44 eV, where ε is 11 + 51i across c and −26 + 54i along c."]}, "run_times": {"this_property": ["r²SCAN single point with independent-particle optics (9 atoms, 396 k-points, 153 bands, k·p interpolation between the k-points): 2.2 min on 4 vCPUs (AMD EPYC)."]}}